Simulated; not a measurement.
{"series": "Loss of NEtMe from Sn(NEtMe)Z3 as a radical, in the gas", "what_changes": "the ligand Z, which stays", "about": "These values are gathered from the members' own records, and the series may have further members that aren't given here. A pair of members is compared in the methods that have both. The methods disagree on it if two put it in opposite orders, each by more than any stated margin, and it's otherwise too close to tell if one is within that margin. Signs are counted likewise. A percentage is null where the mean size is within the margin. Agreement between methods doesn't show that they're right.", "quantities": [{"quantity": "the reaction's enthalpy at 298 K, in kJ/mol", "methods_and_checks": ["Single points, in Gaussian bases, on PBE0-D3(BJ) structures, with shared vibrational and spin–orbit terms. CCSD(T) is in a triple-zeta basis, with MP2's correction to quadruple zeta. A member may never have been made. The check that follows covers only the members that are marked as within it. On 36 measured main-group bond enthalpies (nearly all to H, halogens or alkyls, and none of them to Ga or In), ωB97M-V is off by a mean of 10 kJ/mol (3.1%), and passes the marks that were set beforehand."], "members": [{"member": "SnH3(NEtMe) (Z = H)", "ωB97M-V": 247.2, "PBE0-D3(BJ)": 235.4, "r²SCAN-D4": 221.4, "ωB97M(2)": 256.8, "CCSD(T)": 256.1}, {"member": "SnMe3(NEtMe) (Z = Me)", "ωB97M-V": 263.8, "PBE0-D3(BJ)": 249.0, "r²SCAN-D4": 234.8, "ωB97M(2)": 272.5, "CCSD(T)": 273.1}, {"member": "SnCl3(NEtMe) (Z = Cl)", "ωB97M-V": 244.9, "PBE0-D3(BJ)": 229.7, "r²SCAN-D4": 215.4, "ωB97M(2)": 258.1, "CCSD(T)": 257.7}, {"member": "Sn(NEtMe)4 (Z = NEtMe, ethylmethylamido)", "ωB97M-V": 245.4, "PBE0-D3(BJ)": 216.0, "r²SCAN-D4": 186.3, "ωB97M(2)": 248.0}], "agreement": {"margin": 4.0, "all methods": {"on_each_member's_sign": {"agree": 4, "disagree": 0}, "on_each_pair's_order": {"agree": 3, "disagree": 0, "too_close_to_tell": 3}}, "PBE0-D3(BJ) against ωB97M-V": {"on_each_member's_sign": {"agree": 4, "disagree": 0}, "on_each_pair's_order": {"agree": 3, "disagree": 0, "too_close_to_tell": 3}, "mean_difference": -17.8, "mean_absolute_difference_as_percent_of_the_mean_size": 7.1, "mean_absolute_difference_in_changes_between_members_as_percent_of_their_mean_size": 90.9}, "r²SCAN-D4 against ωB97M-V": {"on_each_member's_sign": {"agree": 4, "disagree": 0}, "on_each_pair's_order": {"agree": 3, "disagree": 0, "too_close_to_tell": 3}, "mean_difference": -35.8, "mean_absolute_difference_as_percent_of_the_mean_size": 14.3, "mean_absolute_difference_in_changes_between_members_as_percent_of_their_mean_size": 171.6}, "ωB97M(2) against ωB97M-V": {"on_each_member's_sign": {"agree": 4, "disagree": 0}, "on_each_pair's_order": {"agree": 3, "disagree": 0, "too_close_to_tell": 3}, "mean_difference": 8.53, "mean_absolute_difference_as_percent_of_the_mean_size": 3.4, "mean_absolute_difference_in_changes_between_members_as_percent_of_their_mean_size": 55.9}, "CCSD(T) against ωB97M-V": {"on_each_member's_sign": {"agree": 3, "disagree": 0}, "on_each_pair's_order": {"agree": 2, "disagree": 0, "too_close_to_tell": 1}, "mean_difference": 10.3, "mean_absolute_difference_as_percent_of_the_mean_size": 4.1, "mean_absolute_difference_in_changes_between_members_as_percent_of_their_mean_size": 20.6}}}, {"quantity": "the length of the bond that breaks, in Å", "methods_and_checks": ["Relaxed in PBE0-D3(BJ), in the DFT code. On 33 measured gas-phase bond lengths, PBE0-D3(BJ) is off by a mean of 0.009 Å (0.5%), and passes the marks that were set beforehand."], "members": [{"member": "SnH3(NEtMe) (Z = H)", "PBE0-D3(BJ)": 2.04}, {"member": "SnMe3(NEtMe) (Z = Me)", "PBE0-D3(BJ)": 2.056}, {"member": "SnCl3(NEtMe) (Z = Cl)", "PBE0-D3(BJ)": 2.005}, {"member": "Sn(NEtMe)4 (Z = NEtMe, ethylmethylamido)", "PBE0-D3(BJ)": 2.042}]}]}